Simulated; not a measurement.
{"material": "amorphous SiO₂/largely crystalline HfO₂ with an oxide layer of 50% B and 50% Ca, at 10.9×10¹⁴ cations/cm²", "family": "thinner and thicker dipole layers between amorphous silica and largely crystalline hafnia", "design": {"dopant": "B", "codopant": "Ca", "share": 50, "cations": 12}, "added_cations_1e14_per_cm2": {"B": 5.44, "Ca": 5.44}, "method": "Learned potentials made this structure. NEP89 quenched the two films, and PET-MAD relaxed them, and then, with every mass set to 25 u, melted the middle of the stack at 5000 K, held it at 3200 K for 4.5 ps, cooled it to 1400 K in 9 ps and then to 100 K, and relaxed it. r²SCAN at 500 eV (PAW, Γ point, dipole correction) then relaxed it for up to 12 steps, towards 0.12 eV/Å. Atoms tagged 0 stayed where the potentials put them, and those tagged 2 moved as one body. The undoped stacks' and crystalline oxides' values were calculated beforehand in the DFT code, with the same PAW files. A threshold shift is the vacuum step of a blank, which is the same stack with a layer of HfO₂, less this stack's. The blank's layer has as many cations as this one. What HSE06 adds to the blank is taken from a blank with eight. No cell was tested for whether bonds still join the silica to the hafnia.", "check_against_measurements": "At this dose the method failed its check. With La, Al and Y, mean shifts from the blank were 0.37 V off, where predicting no shift gives 0.29, though the three came out in the measured order. From the stack with no layer, which wasn't the check's zero, they were 0.20 V off. The measured values were interpolated or scaled from other doses, and the other elements and quantities are unchecked at this one. No measured shift was compared for B. No measured shift was compared for Ca.", "limits": "There is no silicon channel, gate metal or fixed charge, and the layer was put at the interface by hand. The potentials have no explicit long-range electrostatics. PET-MAD's energies favour large dipoles more than r²SCAN's do, so it probably exaggerates differences between layers. The slab's free faces can set its gap. The melt's height is fixed by an assumed volume for each oxide, which the added thickness mostly repeats.", "note": "This is one small glass. Its step scatters from glass to glass by 0.6 to 1.2 V, depending on the layer, so only the mean of many is a prediction. A state's shares are as the DFT code divides it among the atoms, and another division would give other shares.", "zero_of_the_shifts": "The blank only adds HfO₂ to HfO₂, which should shift nothing, yet its vacuum step lies 0.41 ± 0.05 V from that of the stack with no layer, for an unknown cause. So the zero of these shifts is unsure by about that much, and those from the blank were mostly more negative than the measured ones.", "threshold_shift_of_all_cells_V": {"mean": -0.853, "standard_error": 0.074, "cells": 128, "mean_from_the_stack_with_no_layer": -0.443}, "r2SCAN": {"vacuum_step_hafnia_less_silica_eV": -1.707, "slab_gap_eV": 4.325, "highest_filled_state_shares": {"Si": 0.03, "O": 0.95, "Hf": 0.0, "B": 0.0, "Ca": 0.01}, "lowest_empty_state_shares": {"Si": 0.0, "O": 0.4, "Hf": 0.6, "B": 0.0, "Ca": 0.0}, "threshold_shift_V": -0.228, "largest_force_left_eV_per_angstrom": 0.143, "dopants": {"B": {"effective_coordination_number": 3.06, "oxygen_bond_angstrom": 1.386, "share_of_its_oxygens_on_Si": 0.53, "share_of_its_oxygens_on_Hf": 0.47}, "Ca": {"effective_coordination_number": 5.09, "oxygen_bond_angstrom": 2.387, "share_of_its_oxygens_on_Si": 0.59, "share_of_its_oxygens_on_Hf": 0.52}}, "Si_O_Si_bridges": 37, "oxygens_on_one_Si": 22, "O_O_bonds": 0}, "structure_from_the_learned_potentials": {"cell_angstrom": [10.5, 10.5, 30.0], "elements": "Si O Si Si Si O O Si O O Si O O O O O Si O Si O O O O Si O Si Si O O O O Si O O O Si Si Si O O O Si Si Si Si O Si O O O O O O Si O O Si O O O O O O O O O Si O O Si O O Hf Hf O O O O Hf O Hf O O O O O O O Hf O O O O Hf Hf O O O Hf Hf O O Hf Hf O O O Hf O O O O O O O Hf Hf O Hf O O O O O O O O Hf O Hf O Hf Hf O O Hf O Hf O Hf O Hf Hf O B Ca O Ca O O B Ca Ca O Ca O O B O O O O O O O B Ca B O B O", "tags": "000101000001100001110101011000110100001110110110101011000011010011101011212221211122111211212222122122212211221122212211112211121211211221221111111111111111111111111111111", "positions_angstrom": [[4.517, 4.554, 6.341], [3.075, 4.313, 7.035], [4.161, 9.939, 6.359], [2.962, 10.257, 11.518], [8.043, 7.101, 6.424], [3.968, 0.483, 10.435], [4.951, 3.144, 5.685], [3.866, 0.668, 8.839], [1.1, 3.578, 8.701], [8.564, 9.489, 8.79], [5.426, 1.963, 6.702], [1.472, 9.792, 10.992], [3.85, 9.73, 17.28], [9.339, 2.092, 8.43], [1.422, 2.11, 6.594], [8.844, 5.83, 5.828], [1.598, 0.598, 7.175], [0.184, 8.695, 13.071], [3.244, 3.558, 15.86], [5.523, 4.063, 11.368], [9.036, 8.365, 6.486], [1.725, 3.019, 15.803], [6.899, 2.22, 7.267], [7.05, 7.879, 12.416], [2.257, 0.732, 8.653], [5.129, 2.293, 14.059], [8.635, 9.225, 10.378], [7.51, 6.721, 7.922], [4.508, 1.939, 8.056], [8.569, 0.456, 6.533], [1.646, 7.201, 11.486], [3.048, 7.33, 12.318], [5.689, 4.797, 7.448], [10.154, 6.104, 18.639], [2.621, 10.382, 6.139], [6.006, 6.187, 8.221], [9.541, 4.578, 6.543], [8.461, 1.982, 7.048], [5.435, 2.01, 12.476], [4.895, 0.956, 14.876], [9.887, 8.212, 10.568], [9.264, 9.726, 7.323], [8.675, 0.864, 15.304], [9.789, 9.074, 16.551], [1.624, 3.633, 7.148], [2.781, 0.6, 12.856], [0.664, 8.475, 11.497], [5.227, 0.574, 5.887], [5.689, 6.098, 9.766], [0.638, 4.596, 6.284], [9.839, 1.909, 12.449], [5.017, 7.252, 7.5], [8.95, 0.028, 11.328], [5.438, 5.661, 11.285], [9.304, 4.631, 8.177], [4.519, 5.859, 5.35], [5.155, 7.275, 5.873], [0.322, 10.137, 7.367], [7.276, 8.562, 10.945], [3.989, 6.135, 11.789], [6.736, 7.377, 5.489], [4.779, 7.966, 15.957], [4.384, 8.617, 5.452], [4.37, 9.854, 7.998], [3.698, 8.808, 11.88], [9.781, 3.713, 10.62], [8.974, 3.207, 11.912], [8.979, 3.137, 6.026], [6.358, 3.25, 14.507], [10.008, 3.449, 9.062], [8.983, 2.428, 15.347], [6.578, 6.34, 12.196], [3.818, 2.851, 23.129], [3.701, 3.368, 19.153], [9.061, 1.44, 22.644], [3.82, 1.479, 24.604], [2.071, 3.969, 22.827], [7.341, 5.299, 20.272], [0.319, 2.854, 23.125], [3.328, 7.477, 17.732], [5.815, 0.992, 20.563], [7.335, 3.538, 17.214], [5.567, 1.44, 22.643], [3.816, 6.739, 24.575], [0.317, 3.023, 21.095], [0.277, 0.753, 19.728], [7.828, 0.218, 20.302], [2.073, 9.226, 22.815], [5.706, 6.307, 20.473], [9.481, 8.336, 15.113], [7.319, 4.299, 24.648], [9.621, 8.562, 19.981], [3.815, 4.297, 24.65], [0.322, 8.109, 23.096], [5.567, 5.447, 24.213], [9.067, 3.966, 22.833], [9.973, 0.182, 16.205], [3.824, 9.535, 24.634], [9.072, 0.184, 24.221], [0.64, 7.843, 19.065], [5.566, 3.967, 22.838], [0.321, 4.299, 24.642], [7.321, 8.105, 23.1], [4.995, 6.099, 17.054], [0.318, 6.739, 24.567], [5.564, 6.694, 22.621], [5.71, 7.464, 18.747], [7.708, 8.906, 19.407], [5.576, 9.224, 22.818], [2.071, 6.699, 22.617], [8.821, 0.224, 13.742], [3.789, 2.453, 20.97], [7.316, 1.481, 24.605], [0.323, 9.536, 24.634], [0.321, 1.48, 24.595], [9.282, 1.703, 20.543], [3.823, 8.106, 23.097], [7.316, 6.739, 24.576], [7.153, 3.716, 19.14], [5.867, 10.045, 19.023], [0.781, 4.656, 13.539], [4.084, 10.344, 20.782], [9.063, 6.695, 22.618], [7.325, 9.536, 24.639], [7.3, 2.591, 20.968], [2.723, 1.545, 18.814], [1.777, 3.954, 18.659], [2.07, 5.447, 24.206], [9.236, 3.22, 19.126], [7.316, 2.853, 23.131], [0.638, 8.45, 17.135], [7.79, 4.184, 15.466], [9.068, 5.447, 24.208], [3.724, 5.229, 20.644], [6.961, 7.947, 20.966], [5.574, 0.185, 24.222], [2.074, 1.442, 22.642], [0.32, 4.63, 19.695], [9.071, 9.224, 22.816], [2.074, 0.185, 24.22], [6.153, 8.663, 13.457], [2.216, 0.735, 20.495], [4.103, 8.957, 19.267], [3.75, 7.539, 20.843], [9.178, 0.672, 12.508], [5.512, 1.031, 17.02], [2.076, 9.287, 19.643], [4.159, 9.494, 14.116], [7.488, 2.737, 11.528], [1.635, 6.344, 20.208], [6.154, 2.946, 11.799], [1.466, 6.171, 15.2], [0.807, 1.909, 17.539], [7.371, 0.198, 15.917], [7.057, 8.299, 15.5], [2.809, 7.423, 13.891], [5.266, 4.866, 18.699], [2.916, 6.336, 20.757], [8.524, 7.683, 13.121], [8.909, 4.289, 13.119], [6.634, 5.925, 15.989], [9.587, 5.255, 15.122], [3.767, 3.223, 14.306], [3.415, 5.192, 16.084], [5.622, 2.28, 19.069], [10.005, 4.753, 13.913], [1.606, 2.476, 13.546], [3.899, 8.44, 16.89], [8.478, 8.73, 17.457], [9.564, 8.298, 13.731], [4.118, 2.938, 17.058]]}, "structure_after_r2SCAN": {"cell_angstrom": [10.5, 10.5, 30.0], "elements": "Si O Si Si Si O O Si O O Si O O O O O Si O Si O O O O Si O Si Si O O O O Si O O O Si Si Si O O O Si Si Si Si O Si O O O O O O Si O O Si O O O O O O O O O Si O O Si O O Hf Hf O O O O Hf O Hf O O O O O O O Hf O O O O Hf Hf O O O Hf Hf O O Hf Hf O O O Hf O O O O O O O Hf Hf O Hf O O O O O O O O Hf O Hf O Hf Hf O O Hf O Hf O Hf O Hf Hf O B Ca O Ca O O B Ca Ca O Ca O O B O O O O O O O B Ca B O B O", "tags": "000101000001100001110101011000110100001110110110101011000011010011101011212221211122111211212222122122212211221122212211112211121211211221221111111111111111111111111111111", "positions_angstrom": [[4.517, 4.554, 6.341], [3.075, 4.313, 7.035], [4.161, 9.939, 6.359], [3.265, 10.057, 11.536], [8.043, 7.101, 6.424], [4.099, 0.423, 10.416], [4.951, 3.144, 5.685], [3.866, 0.668, 8.839], [1.1, 3.578, 8.701], [8.564, 9.489, 8.79], [5.426, 1.963, 6.702], [1.808, 9.608, 10.94], [4.71, 9.322, 17.367], [9.339, 2.092, 8.43], [1.422, 2.11, 6.594], [8.844, 5.83, 5.828], [1.598, 0.598, 7.175], [0.486, 8.402, 12.851], [3.87, 3.377, 15.955], [5.915, 3.884, 11.245], [9.036, 8.365, 6.486], [2.423, 2.673, 15.964], [6.899, 2.22, 7.267], [7.419, 7.644, 12.444], [2.257, 0.732, 8.653], [5.62, 2.028, 14.135], [8.934, 9.11, 10.321], [7.51, 6.721, 7.922], [4.508, 1.939, 8.056], [8.569, 0.456, 6.533], [2.01, 7.004, 11.336], [3.34, 7.134, 12.294], [5.689, 4.797, 7.448], [11.481, 5.643, 18.323], [2.621, 10.382, 6.139], [6.006, 6.187, 8.221], [9.541, 4.578, 6.543], [8.461, 1.982, 7.048], [5.713, 1.896, 12.512], [5.319, 0.671, 14.911], [10.226, 8.106, 10.314], [9.264, 9.726, 7.323], [9.312, 0.547, 15.224], [10.507, 8.741, 16.442], [1.624, 3.633, 7.148], [3.122, 0.324, 12.926], [0.992, 8.259, 11.302], [5.227, 0.574, 5.887], [5.74, 6.052, 9.774], [0.638, 4.596, 6.284], [10.261, 1.755, 12.358], [5.017, 7.252, 7.5], [9.358, -0.105, 11.238], [5.715, 5.48, 11.27], [9.304, 4.631, 8.177], [4.519, 5.859, 5.35], [5.155, 7.275, 5.873], [0.322, 10.137, 7.367], [7.668, 8.414, 11.033], [4.306, 5.894, 11.921], [6.736, 7.377, 5.489], [5.342, 7.475, 16.013], [4.384, 8.617, 5.452], [4.37, 9.854, 7.998], [4.033, 8.605, 11.848], [9.862, 3.701, 10.623], [9.323, 3.043, 11.975], [8.979, 3.137, 6.026], [6.931, 2.826, 14.638], [10.008, 3.449, 9.062], [9.625, 2.11, 15.198], [6.928, 6.135, 12.106], [5.001, 2.319, 23.096], [4.719, 3.038, 19.252], [10.244, 0.908, 22.611], [5.003, 0.947, 24.571], [3.253, 3.437, 22.794], [8.35, 4.908, 20.253], [1.502, 2.323, 23.092], [3.918, 7.156, 17.869], [6.837, 0.585, 20.501], [8.41, 3.35, 17.252], [6.749, 0.909, 22.61], [4.998, 6.207, 24.542], [1.546, 2.432, 21.046], [1.255, 0.295, 19.599], [8.91, -0.188, 20.276], [3.256, 8.694, 22.782], [6.661, 5.87, 20.428], [10.148, 7.987, 15.029], [8.501, 3.768, 24.615], [10.699, 8.057, 19.759], [4.998, 3.765, 24.617], [1.504, 7.577, 23.063], [6.749, 4.915, 24.18], [10.25, 3.434, 22.8], [10.622, -0.147, 16.095], [5.007, 9.003, 24.601], [10.254, -0.347, 24.188], [1.807, 7.447, 18.872], [6.749, 3.435, 22.805], [1.503, 3.767, 24.609], [8.504, 7.574, 23.067], [5.641, 5.625, 17.105], [1.5, 6.207, 24.534], [6.747, 6.162, 22.588], [6.392, 6.975, 18.694], [8.799, 8.538, 19.398], [6.758, 8.692, 22.785], [3.253, 6.167, 22.584], [9.406, -0.048, 13.648], [4.992, 2.034, 20.98], [8.498, 0.949, 24.572], [1.505, 9.005, 24.601], [1.503, 0.948, 24.562], [10.361, 1.302, 20.526], [5.005, 7.575, 23.064], [8.498, 6.207, 24.543], [8.178, 3.319, 19.157], [6.864, 9.599, 19.04], [1.321, 4.387, 13.59], [5.088, 9.975, 20.793], [10.245, 6.164, 22.585], [8.508, 9.004, 24.606], [8.39, 2.146, 20.943], [3.776, 1.187, 18.816], [2.809, 3.566, 18.781], [3.253, 4.915, 24.173], [10.3, 2.873, 19.178], [8.498, 2.321, 23.098], [1.411, 8.161, 16.972], [8.439, 3.859, 15.423], [10.251, 4.915, 24.175], [4.64, 4.844, 20.741], [8.003, 7.485, 20.853], [6.756, -0.347, 24.189], [3.257, 0.911, 22.609], [1.339, 4.32, 19.677], [10.253, 8.692, 22.783], [3.256, -0.347, 24.187], [6.53, 8.382, 13.526], [3.198, 0.358, 20.464], [5.081, 8.554, 19.342], [4.758, 7.144, 20.94], [9.659, 0.486, 12.424], [6.179, 0.697, 16.989], [3.053, 8.93, 19.711], [4.547, 9.2, 14.146], [7.823, 2.547, 11.752], [2.532, 6.017, 20.351], [6.477, 2.793, 11.832], [1.912, 5.999, 15.363], [1.711, 1.489, 17.655], [8.004, -0.11, 15.857], [7.632, 7.943, 15.499], [3.068, 7.269, 13.862], [6.236, 4.453, 18.8], [3.795, 5.946, 21.04], [8.85, 7.393, 13.231], [9.405, 4.107, 13.2], [7.19, 5.506, 15.961], [10.156, 5.056, 15.158], [4.338, 3.048, 14.396], [3.889, 5.005, 16.141], [6.646, 1.879, 18.99], [10.556, 4.539, 13.953], [2.13, 2.249, 13.682], [4.568, 8.032, 16.981], [9.232, 8.368, 17.378], [10.0, 7.981, 13.656], [4.983, 2.924, 17.058]]}, "run_times": ["melt and quench of 2 cells with the learned potential PET-MAD, 64 runs (171 atoms): 2,069 to 6,524 s each on 4 vCPUs (AMD EPYC, Intel Xeon).", "r²SCAN relaxation, 128 runs (171 atoms): 123 to 849 s each on 16 vCPUs (AMD EPYC, Intel Xeon).", "HSE06 single point, 4 runs (171 atoms): 473 to 707 s each on 16 vCPUs (AMD EPYC)."]}